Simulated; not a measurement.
{"formula": "Y2Co(SO4)2(TeO3)2", "space_group": "P-1", "property": "Bader charges", "method": {"name": "r²SCAN+U (U = 2.3 eV on Co), with Bader's analysis of the density", "program": "our DFT code", "known_error": "In our tests on over 100 crystals, our DFT code's and VASP's mean charges of an element differed by 0.01 e in the median, and by about 0.3 e at most, in perchlorates, where our DFT code's match a calculation with all the electrons."}, "notes": ["Sites are numbered by element in the order of the structure's list, and are given only where an element's atoms differ by 0.05 e or more.", "A Bader charge is not an oxidation state: in a salt it's usually smaller, and in an alloy it also counts how the atoms share the space.", "Our own script averages the atoms' charges, and gives any maximum of the density on a bond between two like atoms of a non-metal or metalloid to those atoms.", "The values leave out spin–orbit coupling.", "The remaining notes are on the crystal's structure and ground state.", "A crystal with this formula and space group has been made, but this one began from another, predicted structure, and needn't have the same arrangement of atoms.", "In our tests on oxides, the gap in r²SCAN with a U missed measured ones by 0.5 eV on average, and was about as often too wide as too narrow.", "r²SCAN+U can choose the wrong magnetic order, or give one to a crystal that really has none."], "caution": "The crystal's structure or ground state is in some doubt; see the notes after the results.", "values": {"mean_charges_e": {"Y": 2.36, "Co": 1.45, "Te": 2.41, "S": 4.11, "O": -1.37}, "charges_of_unlike_sites_e": {"O1": -1.43, "O2": -1.28, "O3": -1.44, "O4": -1.44, "O5": -1.44, "O6": -1.3, "O7": -1.27}, "mean_basin_volumes_Å3": {"Y": 12.4, "Co": 8.9, "Te": 20.4, "S": 3.5, "O": 15.7}}, "structure": {"cell": {"a": 5.449, "b": 8.075, "c": 8.086, "alpha": 112.87, "beta": 96.01, "gamma": 107.41}, "sites": [["Y", "2i", 0.3409, 0.473, 0.2648], ["Co", "1a", 0, 0, 0], ["Te", "2i", 0.3719, 0.8515, 0.7365], ["S", "2i", 0.0788, 0.2689, 0.7788], ["O", "2i", 0.0418, 0.9186, 0.2162], ["O", "2i", 0.0547, 0.762, 0.8015], ["O", "2i", 0.1317, 0.6931, 0.3142], ["O", "2i", 0.2075, 0.4272, 0.9678], ["O", "2i", 0.2845, 0.2611, 0.673], ["O", "2i", 0.3697, 0.6089, 0.5737], ["O", "2i", 0.4018, 0.1625, 0.0788]], "relaxed_in": "r²SCAN+U (U = 2.3 eV on Co)", "starting_structure": "a calculated one from the Alexandria database"}, "ground_state": {"method": "r²SCAN+U", "program": "our DFT code", "energy_above_hull_meV_per_atom": 0, "magnetic_order": "ferromagnetic", "kind_of_order_is_decided_in_this_method": false}, "notes_on_the_results": {"notes": ["The remaining notes are on the crystal's structure and ground state.", "The magnetic order is undecided, since the lowest states are too close to rank with confidence.", "The gap depends on the order: in r²SCAN+U and on the same k-points, another state, with opposed spins and no net moment, has a gap that is 0.11 eV wider."]}, "run_times": {"this_property": ["Our DFT code, r²SCAN+U single point with Bader charges (21 atoms, 160 k-points, spin-polarised): 95 s on 16 vCPUs (AMD EPYC)."]}}